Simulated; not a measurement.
{"formula": "BaMoO3(SeO3)", "space_group": "P2_1/c", "property": "point defect", "of": {"defect": "K on Ba's site"}, "method": {"name": "HSE06 supercell at one k-point, with the atoms held where r²SCAN left them after a search in PBEsol, and corrected for its size", "program": "VASP 6.6.1, with our DFT code for the band gap and the permittivities, and pydefect 0.10.1 for the correction", "known_error": "Only two deep acceptors' levels were checked, which were 0.06 and 0.13 eV deeper than measured; it binds localised holes less deeply than our study in r²SCAN, by up to 2 eV in the widest gaps."}, "notes": ["Charges from +1 to −1 were calculated, in a supercell of 72 atoms whose images lie 10.0 Å apart. There, at one mean-value k-point, away from Γ, VASP relaxed ten defect structures with PBEsol, and then, with r²SCAN, the best at each charge that the defect held. A relaxation stops, often at its first step in the second functional, once it is predicted to gain under 4 meV more in the first or 8 meV in the second, and that gain is counted. One that runs out of steps may have up to 50 meV left. The size correction (after Kumagai and Oba) uses a static permittivity of 10.4 to 14.5 by axis.", "This K has no valence electron left to give once the defect's charge is −1, so at +1 the further holes are on the host's atoms. Only the nearest neighbours are listed, so longer bonds may be left out.", "In such a compound of Mo, HSE06's gap may be too wide as well as too narrow, and the levels' depths err with it.", "The remaining notes are on the crystal's structure and ground state.", "In a wide-gap oxide of Ti, V, Nb, Ta, Mo or W, the gap in r²SCAN is typically 0 to 15% below the measured edge of absorption, by our tests."], "caution": "Some of these results are doubtful; see the notes after them.", "values": {"host_band_gap_eV": 4.42, "stable_charges": null, "transition_levels": [{"charges": "+1/-1", "above_valence_band_eV": null, "below_conduction_band_eV": null}]}, "structure": {"cell": {"a": 6.274, "b": 10.217, "c": 8.399, "beta": 95.21}, "sites": [["Ba", "4e", 0.2335, 0.1906, 0.0124], ["Mo", "4e", 0.2731, 0.5793, 0.2319], ["Se", "4e", 0.2084, 0.6025, 0.8243], ["O", "4e", 0.0611, 0.0173, 0.2254], ["O", "4e", 0.0834, 0.7388, 0.7409], ["O", "4e", 0.1058, 0.6137, 0.0043], ["O", "4e", 0.3114, 0.088, 0.6982], ["O", "4e", 0.3163, 0.5894, 0.4414], ["O", "4e", 0.4927, 0.153, 0.3258]], "relaxed_in": "r²SCAN", "starting_structure": "a calculated one from the Materials Project"}, "ground_state": {"method": "r²SCAN", "program": "our DFT code", "energy_above_hull_meV_per_atom": 0, "magnetic_order": "none"}, "notes_on_the_results": {"notes": ["VASP then ran HSE06 on four of the defect's structures and on the perfect cell, with the atoms held. Those are the states that were stable in r²SCAN or might become so, and the hybrid hasn't tested any other charge. The valence-band top is the perfect cell's highest level, moved by r²SCAN's step from its k-point to the true top, and the gap of 4.4 eV is HSE06's by our DFT code.", "As the Fermi level rises through the gap, the defect's charge seems to go from +1 to −1. (+1/−1) isn't settled: at a charge of 0, the study in r²SCAN, with self-interaction taken out, traps its hole, and the hybrid binds it less than that study does, and by under 0.6 eV if at all, on a structure from that study. Whatever that state's energy, the charges +1 and −1 cross 0.74 eV above the valence-band top and 3.69 eV below the conduction-band bottom, so the acceptor level is at least that deep. The charge of +1 may not be stable at all, since the state at a charge of 0 may lie lower.", "Counting from the valence-band top, the study from r²SCAN's energies, in the same gap, has (+1/0) unsettled at 0.29 eV; (0/−1) at 1.08 eV. That study's energy at a charge of 0 isn't plain r²SCAN's, whose self-interaction tends to spread a carrier. The trapped hole's energy is taken from its orbital, as calculated in the same structure without that carrier.", "At a charge of −1, it has 11 O at 2.81 to 3.39 Å, where Ba had 11 O at 2.77 to 3.35 Å. At a charge of +1, it has 11 O at 2.78 to 3.35 Å, where Ba had 11 O at 2.77 to 3.35 Å, and one O atom has moved 1.1 Å off its site, and two O have formed a bond of 1.49 Å.", "At a charge of +1, HSE06 leaves a force of 1.0 eV/Å, net of any in the perfect cell, on an atom, so that state might gain up to some tenths of an eV by relaxing. With self-interaction taken out, the study in r²SCAN traps a hole 1.08 eV from the valence-band top, at a charge of 0. Methods can differ by half an eV or more on such a carrier, even on one structure.", "These further numbers aren't settled. A state at a charge of 0 isn't counted, since a carrier is bound less than in r²SCAN with its self-interaction taken out. If it is counted, then by HSE06's own states, at +1, 0 and −1, the metastable (0/−1) lies 0.60 eV above the valence-band top."]}, "run_times": {"this_property": ["Our DFT code, r²SCAN single point (36 atoms, 24 k-points): 34 s on 4 vCPUs (AMD EPYC).", "Our DFT code, HSE06 single point with band energies (36 atoms, 12 k-points, bands at 2 k-points): 4.0 min on 16 vCPUs (AMD EPYC).", "Our DFT code, r²SCAN single point with band energies (36 atoms, 45 k-points, bands at 4 k-points): 14 s on 16 vCPUs (AMD EPYC).", "Our DFT code, r²SCAN DFPT Γ-point phonons, permittivity and Born charges with their ground state (36 atoms, 24 k-points, further k-points of its own for the field's response): 2.3 min on 16 vCPUs (AMD EPYC).", "pydefect, finite-size charge corrections, 20 runs: 2 to 4 s each on 4 vCPUs (AMD EPYC), summing to 55 s.", "Its runs, timed or not, include those on the perfect crystal, and the semilocal search for the defect's structures."]}}